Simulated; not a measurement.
{"material": "amorphous Nb₅₁Ta₃₇La₁₂ oxide", "family": "optical oxide films and glasses", "design": {"base": "Nb", "second": "Ta", "second_percent": 37, "third": "La", "third_percent": 12, "fourth": null, "fourth_percent": 0}, "nominal_atomic_percent": {"La": 3.55, "Nb": 15.09, "O": 70.41, "Ta": 10.95}, "method": "One cell of this glass, which learned potentials quenched from the melt and DFT then relaxed. One cell's values scatter about the glass's. Springs kept the hot anions from pairing. So fast a quench leaves more disorder than a real glass has, and the composition may really crystallise or unmix. VASP then calculated the cells in r²SCAN+rVV10 at one k-point, without spin. A cell counts as relaxed if no force is over 0.15 eV/Å. A learned potential proposes how the ions follow a strain or a field, and directions in which it slides are pinned. That can leave one cell's modulus a fifth too high. The moduli are Voigt's averages, an upper bound. Neighbours are counted within 1.32 times the cation's usual distance to its three nearest anions, and their means are over the cations. The mean bond length averages each kind of bond's median. The formation energy is from the elements' crystals and molecules, whose runs had their own cutoff and k-meshes, with no correction. The electrons' responses are plain r²SCAN's. The spectrum is of independent electrons on a finer mesh, with the empty bands raised by HSE06's shift. Tauc's line is fitted where α is 30,000 to 200,000 per cm, and no gap is given where it ends well below the cells' lowest transitions. The index is at 633 nm, from ε∞ in a finite field, with that spectrum's dispersion.", "check_against_measurements": {"summary": "Against measurements on dense films and bulk glasses of oxides and oxynitrides, this method's mean error, and its root-mean-square error in a change, were: density 1% low and 5% (45 cases); Young's modulus 18% low and 21% (29 cases); index 1% high and 3% (34 cases); dielectric constant κ 3% low and 37% (76 cases); Tauc gap 13% low and 23% (31 cases, and 1 with no value). Over amorphous materials of all sorts, they were 1% high and 2% for 50 bond lengths, and 1% high and 13% for 53 coordination numbers. No formation energy or thermal conductivity was compared.", "properties": {"density": {"bar": "met", "least_change_taken_as_resolved": "12%"}, "Young's modulus": {"bar": "missed, with an error in a change of 21% (23% among films), against a bar of 11% and 64% for predicting no change", "least_change_taken_as_resolved": "26%"}, "refractive index": {"bar": "missed, with an error in a change of 4.1% among films, against a bar of 3.5% and 19% for predicting no change", "least_change_taken_as_resolved": "7%"}, "dielectric constant κ": {"bar": "missed, with an error in a change of 37% (45% among films), against a bar of 15% and 90% for predicting no change", "least_change_taken_as_resolved": "57%"}, "Tauc gap": {"bar": "missed, with an error in a change of 23%, against a bar of 9% and 39% for predicting no change", "least_change_taken_as_resolved": "26%"}, "mean bond length": {"bar": "missed, with an error in a change of 2.7% among films, against a bar of 2% and 22% for predicting no change", "least_change_taken_as_resolved": "4%"}, "mean coordination number": {"bar": "missed, with an error in a change of 13% (15% among films), against a bar of 10% and 69% for predicting no change", "least_change_taken_as_resolved": "17%"}}}, "atoms_in_the_cell": {"La": 4, "Nb": 15, "O": 71, "Ta": 11}, "density_g_per_cm3": 5.858, "youngs_modulus_gpa": 79.064, "mean_coordination": 6.0, "mean_bond_length_angstrom": 2.071, "formation_energy_ev_per_atom": -3.04, "static_dielectric_constant": 23.515, "refractive_index": 2.134, "tauc_gap_ev": 4.257, "bulk_modulus_gpa": 71.219, "shear_modulus_gpa": 30.063, "electronic_dielectric_constant": 4.348, "hse06_gap_between_levels_at_gamma_ev": 4.273, "failures": [], "structure_from_the_learned_potential": {"cubic_cell_side_angstrom": 11.326, "positions_angstrom": {"La": [[8.277, 1.687, 7.774], [5.901, 1.625, 4.503], [7.836, 8.703, 6.06], [3.395, 5.574, 6.241]], "Nb": [[4.55, 9.357, 8.107], [1.891, 10.696, 7.147], [11.085, 4.366, 1.738], [4.944, 4.941, 0.993], [4.976, 9.288, 4.304], [6.751, 5.812, 4.413], [2.597, 2.881, 10.801], [7.526, 3.493, 1.999], [1.21, 11.216, 0.917], [0.92, 5.629, 9.551], [2.724, 3.543, 2.607], [1.207, 8.528, 4.294], [0.087, 5.174, 4.821], [4.596, 1.925, 7.816], [8.739, 6.507, 2.257]], "O": [[8.252, 4.346, 8.088], [2.757, 9.953, 8.63], [5.674, 7.629, 4.925], [4.157, 11.277, 3.891], [0.127, 11.082, 7.475], [10.694, 0.201, 0.569], [9.041, 4.718, 1.366], [3.297, 10.616, 0.809], [4.249, 3.466, 6.965], [8.076, 4.497, 3.857], [7.994, 2.084, 3.191], [8.983, 7.327, 8.094], [8.88, 10.729, 6.469], [5.775, 3.322, 2.488], [9.797, 2.308, 9.544], [8.101, 0.367, 9.969], [1.168, 3.814, 9.903], [3.847, 3.037, 1.016], [10.516, 2.816, 0.844], [7.714, 2.547, 5.67], [0.926, 9.522, 0.099], [7.679, 6.141, 6.071], [1.317, 4.708, 3.186], [1.672, 9.134, 6.194], [6.1, 9.981, 0.182], [1.46, 6.765, 4.795], [7.939, 2.167, 0.632], [6.733, 5.739, 2.237], [2.994, 8.914, 4.031], [11.054, 7.378, 10.142], [1.367, 10.592, 2.776], [10.435, 6.612, 5.807], [3.824, 5.126, 2.527], [1.74, 1.205, 10.964], [1.308, 0.368, 5.273], [5.503, 5.521, 8.94], [0.378, 5.82, 0.524], [8.154, 5.845, 10.227], [3.131, 0.901, 7.18], [1.332, 4.458, 5.885], [10.639, 3.552, 3.555], [4.17, 7.437, 7.929], [9.894, 4.243, 5.819], [1.506, 3.677, 1.068], [2.162, 7.045, 10.353], [10.427, 6.003, 2.973], [2.478, 5.632, 8.466], [6.477, 4.144, 0.069], [4.346, 9.731, 6.336], [3.658, 4.857, 10.779], [4.396, 8.519, 10.148], [8.079, 7.433, 3.743], [2.902, 7.941, 1.186], [10.879, 9.517, 4.788], [5.257, 11.038, 9.067], [5.079, 6.648, 0.185], [6.358, 2.741, 8.931], [6.481, 10.289, 4.704], [5.289, 4.894, 4.899], [5.197, 8.95, 2.451], [5.929, 1.122, 6.781], [9.111, 7.563, 0.813], [8.335, 9.044, 10.09], [10.867, 5.417, 8.344], [6.554, 9.139, 8.192], [1.863, 1.559, 2.233], [9.982, 0.822, 4.073], [3.812, 2.291, 9.591], [3.226, 2.441, 4.104], [10.149, 1.788, 6.28], [0.607, 8.015, 2.447]], "Ta": [[2.411, 0.59, 3.781], [9.317, 2.59, 4.678], [9.494, 1.533, 11.134], [6.895, 4.46, 9.48], [9.343, 5.67, 7.084], [10.49, 11.223, 5.645], [4.361, 9.154, 0.752], [6.864, 10.298, 9.861], [3.988, 6.616, 9.748], [1.104, 7.731, 0.669], [9.16, 7.404, 10.064]]}}, "structure_relaxed_by_dft": {"cubic_cell_side_angstrom": 11.289, "positions_angstrom": {"La": [[8.259, 1.668, 7.745], [5.88, 1.65, 4.484], [7.876, 8.678, 6.008], [3.409, 5.53, 6.22]], "Nb": [[4.543, 9.334, 8.057], [1.856, 10.654, 7.162], [11.05, 4.349, 1.724], [4.912, 4.937, 0.993], [4.955, 9.239, 4.294], [6.716, 5.797, 4.381], [2.581, 2.87, 10.765], [7.505, 3.499, 1.986], [1.212, 11.18, 0.941], [0.92, 5.621, 9.512], [2.731, 3.517, 2.607], [1.185, 8.509, 4.266], [0.104, 5.157, 4.802], [4.595, 1.875, 7.799], [8.737, 6.518, 2.253]], "O": [[8.233, 4.326, 8.055], [2.752, 9.905, 8.618], [5.623, 7.552, 4.904], [4.151, 11.222, 3.886], [0.085, 11.017, 7.487], [10.655, 0.199, 0.609], [9.006, 4.736, 1.354], [3.277, 10.55, 0.825], [4.262, 3.411, 6.924], [8.073, 4.473, 3.838], [7.958, 2.072, 3.172], [8.96, 7.327, 8.05], [8.831, 10.724, 6.471], [5.748, 3.335, 2.48], [9.771, 2.298, 9.51], [8.076, 0.363, 9.956], [1.166, 3.806, 9.87], [3.847, 3.023, 1.023], [10.475, 2.819, 0.826], [7.676, 2.561, 5.658], [0.914, 9.508, 0.087], [7.66, 6.114, 6.038], [1.327, 4.696, 3.168], [1.638, 9.117, 6.169], [6.067, 9.972, 0.215], [1.457, 6.739, 4.767], [7.908, 2.175, 0.621], [6.715, 5.742, 2.248], [2.976, 8.862, 4.007], [11.037, 7.382, 10.09], [1.349, 10.553, 2.816], [10.413, 6.602, 5.778], [3.81, 5.126, 2.53], [1.735, 1.188, 10.932], [1.268, 0.369, 5.289], [5.491, 5.497, 8.896], [0.367, 5.784, 0.491], [8.135, 5.83, 10.187], [3.11, 0.879, 7.155], [1.341, 4.415, 5.863], [10.624, 3.527, 3.533], [4.165, 7.416, 7.868], [9.871, 4.235, 5.794], [1.509, 3.651, 1.072], [2.158, 7.038, 10.31], [10.409, 5.991, 2.971], [2.499, 5.613, 8.437], [6.454, 4.156, 0.078], [4.32, 9.702, 6.285], [3.637, 4.849, 10.75], [4.407, 8.497, 10.087], [8.069, 7.431, 3.742], [2.861, 7.906, 1.188], [10.791, 9.478, 4.787], [5.227, 11.043, 9.027], [5.041, 6.662, 0.192], [6.338, 2.714, 8.908], [6.481, 10.213, 4.676], [5.298, 4.825, 4.891], [5.188, 8.88, 2.447], [5.918, 1.079, 6.745], [9.168, 7.558, 0.804], [8.265, 9.006, 10.075], [10.841, 5.42, 8.301], [6.526, 9.139, 8.148], [1.88, 1.547, 2.244], [9.932, 0.819, 4.052], [3.801, 2.297, 9.559], [3.219, 2.434, 4.127], [10.128, 1.806, 6.259], [0.567, 8.014, 2.434]], "Ta": [[2.407, 0.589, 3.815], [9.278, 2.597, 4.653], [9.46, 1.512, 11.097], [6.88, 4.434, 9.45], [9.307, 5.655, 7.05], [10.456, 11.196, 5.635], [4.347, 9.082, 0.752], [6.814, 10.279, 9.849], [3.974, 6.599, 9.69], [1.06, 7.714, 0.652], [9.133, 7.391, 10.025]]}}, "run_times": ["melt and quench on the learned potential PET-MAD-S 1.6 (with VASP's single points, to correct its pressure), 6 runs (101 to 102 atoms): 9,878 to 11,920 s each on 4 vCPUs (AMD EPYC).", "r²SCAN+rVV10 relaxation in VASP, 6 runs (101 to 102 atoms): 613 to 3,065 s each on 16 vCPUs (AMD EPYC).", "r²SCAN response to a field in VASP, 4 runs (101 to 102 atoms): 2,484 to 8,393 s each on 16 vCPUs (AMD EPYC, Intel Xeon).", "r²SCAN+rVV10 force constants in VASP, 4 runs (101 to 102 atoms): 636 to 1,177 s each on 16 vCPUs (AMD EPYC, Intel Xeon).", "r²SCAN+rVV10 elastic constants in VASP, 6 runs (101 to 102 atoms): 1,484 to 2,147 s each on 16 vCPUs (AMD EPYC, Intel Xeon).", "HSE06 levels in VASP, 4 runs (101 to 102 atoms): 393 to 419 s each on 16 vCPUs (AMD EPYC, Intel Xeon).", "r²SCAN optical spectrum in VASP, 4 runs (101 to 102 atoms): 950 to 1,275 s each on 16 vCPUs (AMD EPYC, Intel Xeon).", "r²SCAN response to a field in VASP (again, by damped steps, as the Born charges had missed their sum rule) (101 atoms): 5,956 s on 16 vCPUs (AMD EPYC)."]}